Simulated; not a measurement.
{"formula": "Mg2Si2As3P", "space_group": "C2", "property": "shifts of the vibrations at Γ with pressure", "method": {"name": "harmonic modes at Γ, from force constants by perturbation theory in r²SCAN, in cells with 2% less and more volume, with the shape and atoms relaxed", "program": "The DFT code, with our own scripts for the modes and their slopes", "known_error": "In our tests on 14 insulators without moments, half of 62 measured slopes, all under 10 cm⁻¹ per GPa, were met within 0.4, and nine in ten within 1.1."}, "notes": ["A Grüneisen parameter is −d ln ν/d ln V, and a slope is that times the frequency over the bulk modulus, both at zero pressure and 0 K.", "In our tests, two codes' Grüneisen parameters differed by up to 0.15 for lines above 170 cm⁻¹, and mostly by up to 0.4 for those from 90 to 150, and none under 90 was compared. For a line near 90 cm⁻¹ that pressure softens fast, they were −5.9 and −4.4.", "Polar modes are taken at their transverse frequencies.", "The cell's angles change too, so the axes' changes needn't add up to the volume's.", "The remaining notes are on the crystal's structure and ground state.", "The gap in r²SCAN is typically 20 to 30% too narrow, by our tests."], "values": {"highest_mode_slope_cm-1_per_GPa": 9.2, "highest_mode_gruneisen_parameter": 1.39, "least_gruneisen_parameter_of_modes_from_50_cm-1": -1.3, "modes": [{"frequency_cm-1": 93, "symmetry": "A", "allowed_in": "Raman and infrared", "gruneisen_parameter": -1.2, "slope_cm-1_per_GPa": -1.7, "kinetic_energy_and_motion": "As 72%, Mg 19%"}, {"frequency_cm-1": 94, "symmetry": "B", "allowed_in": "Raman and infrared", "gruneisen_parameter": -1.3, "slope_cm-1_per_GPa": -1.9, "kinetic_energy_and_motion": "As 64%, Mg 22%"}, {"frequency_cm-1": 134, "symmetry": "B", "allowed_in": "Raman and infrared", "gruneisen_parameter": -0.3, "slope_cm-1_per_GPa": -0.5, "kinetic_energy_and_motion": "As 55%, Mg 26%"}, {"frequency_cm-1": 140, "symmetry": "A", "allowed_in": "Raman and infrared", "gruneisen_parameter": -0.2, "slope_cm-1_per_GPa": -0.4, "kinetic_energy_and_motion": "As 67%, Mg 21%"}, {"frequency_cm-1": 150, "symmetry": "A", "allowed_in": "Raman and infrared", "gruneisen_parameter": -0.1, "slope_cm-1_per_GPa": -0.2, "kinetic_energy_and_motion": "As 56%, Mg 25%"}, {"frequency_cm-1": 158, "symmetry": "B", "allowed_in": "Raman and infrared", "gruneisen_parameter": -0.1, "slope_cm-1_per_GPa": -0.1, "kinetic_energy_and_motion": "As 60%, Si 22%"}, {"frequency_cm-1": 200, "symmetry": "B", "allowed_in": "Raman and infrared", "gruneisen_parameter": 0.74, "slope_cm-1_per_GPa": 2.2, "kinetic_energy_and_motion": "As 54%, P 29%, Mg 17%"}, {"frequency_cm-1": 224, "symmetry": "A", "allowed_in": "Raman and infrared", "gruneisen_parameter": 1.12, "slope_cm-1_per_GPa": 3.7, "kinetic_energy_and_motion": "As 60%, P 20%, Mg 17%"}, {"frequency_cm-1": 256, "symmetry": "B", "allowed_in": "Raman and infrared", "gruneisen_parameter": 1.15, "slope_cm-1_per_GPa": 4.3, "kinetic_energy_and_motion": "As 54%, P 25%, Si 15%"}, {"frequency_cm-1": 268, "symmetry": "B", "allowed_in": "Raman and infrared", "gruneisen_parameter": 1.33, "slope_cm-1_per_GPa": 5.2, "kinetic_energy_and_motion": "Mg 65%, As 32%"}, {"frequency_cm-1": 280, "symmetry": "A", "allowed_in": "Raman and infrared", "gruneisen_parameter": 1.52, "slope_cm-1_per_GPa": 6.2, "kinetic_energy_and_motion": "Mg 73%, As 25%"}, {"frequency_cm-1": 285, "symmetry": "B", "allowed_in": "Raman and infrared", "gruneisen_parameter": 1.44, "slope_cm-1_per_GPa": 6.0, "kinetic_energy_and_motion": "Mg 80%"}, {"frequency_cm-1": 291, "symmetry": "A", "allowed_in": "Raman and infrared", "gruneisen_parameter": 1.6, "slope_cm-1_per_GPa": 6.8, "kinetic_energy_and_motion": "Mg 80%, As 19%"}, {"frequency_cm-1": 322, "symmetry": "A", "allowed_in": "Raman and infrared", "gruneisen_parameter": 1.27, "slope_cm-1_per_GPa": 6.0, "kinetic_energy_and_motion": "Mg 46%, P 25%, Si 20%"}, {"frequency_cm-1": 323, "symmetry": "B", "allowed_in": "Raman and infrared", "gruneisen_parameter": 1.61, "slope_cm-1_per_GPa": 7.6, "kinetic_energy_and_motion": "Mg 51%, P 44%"}, {"frequency_cm-1": 370, "symmetry": "B", "allowed_in": "Raman and infrared", "gruneisen_parameter": 1.31, "slope_cm-1_per_GPa": 7.1, "kinetic_energy_and_motion": "Si 73%, As 24%; stretches Si–As"}, {"frequency_cm-1": 382, "symmetry": "A", "allowed_in": "Raman and infrared", "gruneisen_parameter": 1.36, "slope_cm-1_per_GPa": 7.6, "kinetic_energy_and_motion": "Si 81%, As 17%; stretches Si–As"}, {"frequency_cm-1": 392, "symmetry": "B", "allowed_in": "Raman and infrared", "gruneisen_parameter": 1.14, "slope_cm-1_per_GPa": 6.5, "kinetic_energy_and_motion": "Si 83%; stretches Si–As"}, {"frequency_cm-1": 393, "symmetry": "A", "allowed_in": "Raman and infrared", "gruneisen_parameter": 1.01, "slope_cm-1_per_GPa": 5.8, "kinetic_energy_and_motion": "Si 88%; stretches Si–As"}, {"frequency_cm-1": 438, "symmetry": "A", "allowed_in": "Raman and infrared", "gruneisen_parameter": 1.21, "slope_cm-1_per_GPa": 7.8, "kinetic_energy_and_motion": "Si 63%, P 34%; stretches Si–P"}, {"frequency_cm-1": 452, "symmetry": "B", "allowed_in": "Raman and infrared", "gruneisen_parameter": 1.39, "slope_cm-1_per_GPa": 9.2, "kinetic_energy_and_motion": "Si 49%, P 49%; stretches Si–P"}], "bulk_modulus_GPa": 68, "percent_change_of_axes_for_1_percent_of_volume": {"a": 0.44, "b": 0.24, "c": 0.26}}, "structure": {"cell": {"a": 12.021, "b": 5.885, "c": 5.848, "beta": 118.53}, "sites": [["Mg", "4c", 0.1212, 0, 0.8647], ["Si", "4c", 0.123, 0.4879, 0.3784], ["As", "2a", 0, 0.7034, 0], ["As", "4c", 0.2501, 0.7409, 0.7149], ["P", "2b", 0, 0.2853, 0.5]], "relaxed_in": "r²SCAN", "starting_structure": "a calculated one from the Open Quantum Materials Database"}, "ground_state": {"method": "r²SCAN", "program": "dft", "energy_above_hull_meV_per_atom": 2, "magnetic_order": "none"}, "notes_on_the_results": {"notes": ["A separate calculation of its harmonic spectrum, by frozen waves, found no imaginary mode at its own wavevectors."]}, "run_times": {"this_property": ["r²SCAN relaxation in a fixed cell, 7 runs (8 atoms, 216 k-points): from 6 s (1 step) to 25 s (4 steps) on 16 vCPUs (AMD EPYC), summing to 1.8 min.", "r²SCAN DFPT Γ-point phonons with their ground state, 3 runs (8 atoms, 75 k-points): 15 to 18 s each on 16 vCPUs (AMD EPYC), summing to 49 s.", "Together these used 42 vCPU-minutes."]}}